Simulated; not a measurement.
{"formula": "CuNb3O8", "space_group": "P2_1/c", "property": "relaxed structure and ground state", "method": {"name": "r²SCAN0", "program": "dft", "in_general": "The crystal is relaxed with density functional theory in a plane-wave PAW code, using r²SCAN0, a hybrid of r²SCAN with a quarter of exact exchange, with spin. DFT starts from a learned potential's guess (PET-MAD or PET-OMat) where that lies near the starting structure, and from the starting structure too where the guess goes far. A few collinear magnetic orders are tried wherever a moment survives, and the relaxation keeps the starting symmetry unless such an order lowers it. All this is at 0 K, for perfectly ordered crystals, without zero-point energy, spin–orbit coupling, a Hubbard U or long-range dispersion forces. Here r²SCAN relaxes each crystal first and searches its magnetic orders. r²SCAN0 then relaxes it again on a coarser k-mesh, and its energy is corrected to the usual mesh by the change that r²SCAN shows between the two. In HSE06, where we tested it, that leaves an error of about 2 meV per atom in an insulator, and up to 20 in a metal. Where both functionals give a crystal no moments and a gap of over 0.15 eV, and r²SCAN shows that the coarser mesh displaces its structure, that is corrected in the same way.", "caveats": ["Here k is in the reciprocal axes of the conventional cell. r²SCAN0 is meant for wide gaps. In our tests, those that it put under 5 eV were 0.8 eV too wide on average."]}, "values": {"volume_Å3_per_atom": 11.55, "density_g_per_cm3": 5.64, "formation_energy_eV_per_atom": -2.621, "band_gap_eV": 2.9, "least_direct_gap_eV": 2.97, "magnetic_order": "none"}, "structure": {"cell": {"a": 7.52, "b": 5.025, "c": 15.355, "beta": 107.21}, "sites": [["Cu", "4e", 0.2234, 0.2415, 0.0738], ["Nb", "4e", 0.0167, 0.7385, 0.1658], ["Nb", "4e", 0.2537, 0.7427, 0.4239], ["Nb", "4e", 0.4933, 0.2337, 0.3319], ["O", "4e", -0.0054, 0.0572, 0.0993], ["O", "4e", 0.0834, 0.5869, 0.7835], ["O", "4e", 0.1458, 0.061, 0.4483], ["O", "4e", 0.2349, 0.6074, 0.1558], ["O", "4e", 0.2813, 0.0828, 0.8449], ["O", "4e", 0.3549, 0.6113, 0.5384], ["O", "4e", 0.42, 0.0661, 0.2206], ["O", "4e", 0.4568, 0.5764, 0.8979]], "relaxed_in": "r²SCAN0", "starting_structure": "a calculated one from the Materials Project", "before_relaxation": {"space_group": "P2_1/c", "cell": {"a": 7.662, "b": 5.101, "c": 15.563, "beta": 107.17}, "sites": [["Cu", "4e", 0.2339, 0.2418, 0.0778], ["Nb", "4e", 0.0171, 0.7404, 0.1649], ["Nb", "4e", 0.2486, 0.7458, 0.4241], ["Nb", "4e", 0.492, 0.2355, 0.3327], ["O", "4e", 0.0027, 0.067, 0.0993], ["O", "4e", 0.0844, 0.585, 0.784], ["O", "4e", 0.1484, 0.0722, 0.4522], ["O", "4e", 0.2338, 0.5978, 0.1534], ["O", "4e", 0.2803, 0.0804, 0.8453], ["O", "4e", 0.348, 0.5996, 0.5389], ["O", "4e", 0.4165, 0.0695, 0.2192], ["O", "4e", 0.4578, 0.5749, 0.9]]}}, "notes_on_the_results": {"notes": ["Relaxed CuNb₃O₈: space group P2_1/c, 48 atoms in the primitive cell, 11.55 Å³ per atom, 5.64 g/cm³", "Neighbours: Cu has 6 O at 2.09 to 2.49 Å [CuO₆ octahedron, uneven bonds, angles 72 to 111°]. Nb1 has 6 O (5 at 1.82 to 2.05 and 1 at 2.37 Å) [NbO₆ octahedron, uneven bonds, angles 73 to 105°]. Nb2 and Nb3 have 6 O at 1.82 to 2.32 Å [NbO₆ octahedron, uneven bonds, angles 74 to 107°]. O1 and O3 have 2 Nb at 1.88 to 2.02 Å and 1 Cu at 2.09 Å. O2 and O5 have 3 Nb (2 at 1.90 to 2.08 and 1 at 2.32 to 2.37 Å, the nearest two 132 to 134° apart). O4 and O6 have 2 Nb (1 at 1.82 and 1 at 2.09 to 2.13 Å) and 1 Cu at 2.18 to 2.22 Å. O7 and O8 have 2 Nb at 1.84 to 2.04 Å (134 to 138° apart) and 1 Cu at 2.46 to 2.49 Å. The shortest Nb–Nb distance is 3.25 Å and Cu–Nb 3.31 Å.", "Formation energy: −2.621 eV per atom, from fcc Cu (space group Fm-3m), bcc Nb (space group Im-3m) and O₂ molecules.", "Magnetism: no moments. No lower state with moments came from a search in r²SCAN, or from a start with high spins in r²SCAN0.", "r²SCAN had relaxed the crystal to 11.56 Å³ per atom.", "Band gap (r²SCAN0): 2.90 eV, indirect, from the zone-boundary point k = (0.5, 0.5, −0.5) to a point near k = (0, 0.3, 0). The least direct gap is 2.97 eV, at a point near k = (0, 0.33, 0). On this structure r²SCAN's gap is 0.95 eV, and its least direct gap is 1.01 eV. Here k is in the reciprocal axes of the conventional cell. r²SCAN0 is meant for wide gaps. In our tests, those that it put under 5 eV were 0.8 eV too wide on average."]}, "run_times": {"this_calculation": ["The learned potential PET-MAD, first guess at the structure, which DFT may not use (48 atoms): 20 s on 4 vCPUs (Intel Xeon).", "r²SCAN single point, 5 runs (48 atoms): from 10 s (24 k-points, light settings) to 25 s (24 k-points, spin-polarised, light settings) on 16 vCPUs (AMD EPYC), summing to 1.7 min.", "r²SCAN single point (48 atoms, 18 k-points): 31 s on 4 vCPUs (Intel Xeon).", "r²SCAN relaxation (48 atoms, 36 k-points, 7 steps): 29 s on 16 vCPUs (AMD EPYC).", "r²SCAN0 single point, 3 runs (48 atoms): from 37 s (18 k-points) to 90 s (32 k-points) on 32 vCPUs, summing to 3.2 min.", "r²SCAN0 single point, 2 runs (48 atoms, 18 k-points): 2.6 min and 6.0 min (spin-polarised) on 32 vCPUs (AMD EPYC).", "PBEsol+U single point (48 atoms, 6 k-points, spin-polarised): 45 s on 4 vCPUs (Intel Xeon).", "r²SCAN0 relaxation (48 atoms, 18 k-points, 10 steps): 3.9 min on 32 vCPUs (AMD EPYC).", "r²SCAN single point with band energies, 2 runs (48 atoms, 48 k-points): 18 s (bands at 33 k-points) and 38 s (bands at 102 k-points) on 16 vCPUs (AMD EPYC).", "r²SCAN0 single point with band energies (48 atoms, 32 k-points, bands at 2 k-points): 2.4 min on 32 vCPUs (Intel Xeon).", "Together these used 11 vCPU-hours."]}}